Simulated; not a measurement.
{"film": "amorphous In–Ga–Zn oxide (In:Ga:Zn = 3:1:2)", "defect": "an oxygen vacancy", "method": "Plane-wave PAW DFT in VASP 6.6.1, with the potentials In_d, Ga_d_GW, Zn, O and H, at 450 eV, in a periodic amorphous cell of about 72 metal atoms, made self-consistent at the one k-point (¼, ¼, ¼). Each run begins with a rough one in PBEsol, which in a charged cell gives a BRMIX warning, as it starts from neutral atoms. Every run is a single point at a structure that r²SCAN relaxed in our DFT code, in a cell that a learned potential had quenched. A defect's structure is a minimum from a search about one site. It needn't be the lowest there, nor its charge the stable one. The cell has one defect for about 100 O, and a uniform background cancels any charge. Its O are matched to the perfect film's by the least movement, which also names any vacant site, and a distance from the defect is from the nearest of that site and its H. r²SCAN and LAK are meta-GGAs, and HSE06 is a screened hybrid. A quadrupole coupling, as NMR sees it, is C_Q = eQV_zz/h, where V_zz is the largest principal value in size of the electric field gradient at the nucleus, with the atoms at rest and no spin. η is that tensor's asymmetry, from 0 to 1, and near 1 the sign of C_Q means little. Q is 2.85783 for ²H, −25.58 for ¹⁷O, 772 for ¹¹⁵In, 107 for ⁷¹Ga and 122 for ⁶⁷Zn, in mb (Pyykkö, Mol. Phys. 116, 1328, 2018), the last good to 8%. The cores are frozen, so their polarisation is left out. The atoms described are any H, any hydroxyl's O, the nearest metal to any H on metal and, where electrons are trapped, the nearby metal or pair of metals whose spheres gain most s electrons in r²SCAN. Beside an H, those must also match the metals that hold the electrons in our DFT code. If that leaves no O or no metal, the most changed one is added, which is that within 4 Å whose 1s level the defect moves most, up or down. In, Ga and Zn count as bonded to O within 2.65, 2.35 and 2.5 Å, and to H within 2.45, 2.2 and 2.25, and H to O within 1.3.", "film's_making": "The film is modelled by 7 cubic, periodic and stoichiometric cells of 168 atoms, with no surface and no hydrogen of their own. A learned potential cooled each from a melt, at 10 K/ps from 1,900 to 700 K, at no pressure. 1 more of this film's cells was dropped for beginning to crystallise. r²SCAN relaxed the cells to zero pressure, though a cube keeps a shear stress of about 1 GPa, and aged them: it put a vacancy (neutral, and +2) or a proton at each O, or a hydride beside each metal atom, relaxed, undid that and relaxed again, and kept any form that was over 0.04 eV lower with no O–O or metal–metal bond. A wider search can still find lower ones. A sputtered or ALD film isn't made so, and its structure may differ.", "known_errors": "Against PySCF's r²SCAN with all electrons in 11 small molecules, the gradients at In, Ga and Zn were on average 10 to 12% too small with the usual potentials, and 2 to 4% with semicore ones, which free the next s and p shells. With either they were about 4% too small at O, and 3% too large at H. In four cells of amorphous InGaZnO₄, semicore potentials raised In's by 10%, Ga's by 9% and Zn's by 4%. No value here is corrected for that. In five defects' cells with the usual potentials, a cutoff of 600 eV or four k-points moved an element's in r²SCAN by under 1% on average. No larger cell was tried, and no second code has repeated a film.", "lab_check": "Against seven measured couplings of Zn, Ga and O in crystalline oxides and hydroxides, r²SCAN's median miss was 20%, which misses our bar of 15%, LAK's 20% and HSE06's 18%. r²SCAN's were 20 to 26% too small at three Ga, 43% at the one Zn, and up to 17% too large at three O. With semicore potentials, which we tried afterwards, its median miss was 18%. We found none at In or H, or in a film.", "series": "Quadrupole couplings: oxygen vacancies in amorphous In–Ga–Zn oxide (In:Ga:Zn = 3:1:2)", "cell": {"name": "cell 3, site 135", "atoms_with_no_defect": "In36 Ga12 Zn24 O96", "side_Å": 13.04, "film's_density_g/cm³": 6.19}, "charge": "+2", "metals_about_the_vacant_site_in_the_perfect_film": "In2Ga", "atoms_within_4_Å_of_the_defect_or_described_below,_by_their_numbers_in_this_cell,_xyz_in_Å": "the vacant site: 0.00 0.00 0.00; O 124: 0.09 1.93 -0.77; In 14: 0.89 1.81 1.12; In 12: -1.54 0.93 -1.58; O 142: -2.42 0.52 0.34; Ga 45: 0.78 -2.45 0.31; O 123: 2.28 -1.40 0.00; O 135: -0.25 -2.81 -1.14; O 102: 0.34 -2.22 2.05; O 106: 1.84 0.38 2.40; O 79: -1.91 -0.93 -2.36; Zn 70: 0.40 -0.79 3.33; Ga 40: -2.07 -2.43 -1.31; Ga 36: 3.15 -0.67 1.47; Zn 65: -2.64 0.59 2.30; O 131: -1.05 0.56 3.45; O 139: 2.40 2.98 0.22; O 136: -0.09 3.32 2.13", "nuclei": [{"nucleus": "¹⁷O of atom 124", "is": "the most changed O within 4 Å", "neighbours_(and_how_many_O_each_metal_has)": "In at 2.06 Å (4 O), In at 2.07 Å (5 O), In at 2.17 Å (5 O)", "from_the_defect_Å": 2.08, "in_the_perfect_film": "In at 2.11 Å (6 O), In at 2.17 Å (6 O), In at 2.19 Å (5 O), Zn at 2.23 Å (5 O)", "moved_from_there_Å": 0.77, "in_the_perfect_film_in_r²SCAN": {"C_Q_MHz": 2.5, "η": 0.8}, "C_Q_MHz": {"r²SCAN": 5.63, "LAK": 5.16, "HSE06": 5.94}, "η": {"r²SCAN": 0.35, "LAK": 0.38, "HSE06": 0.33}}, {"nucleus": "¹¹⁵In of atom 14", "is": "the most changed metal within 4 Å", "neighbours": "O at 2.06, 2.06, 2.11 and 2.14 Å; nearest metal Zn at 3.19 Å", "from_the_defect_Å": 2.31, "in_the_perfect_film": "O at 2.07, 2.10, 2.13, 2.19 and 2.32 Å; nearest metal Zn at 3.09 Å", "moved_from_there_Å": 0.25, "in_the_perfect_film_in_r²SCAN": {"C_Q_MHz": -228, "η": 0.25}, "C_Q_MHz": {"r²SCAN": 182, "LAK": 178, "HSE06": 195}, "η": {"r²SCAN": 0.51, "LAK": 0.5, "HSE06": 0.52}}], "other_atoms_within_4_Å": {"columns": "the atom (and its neighbours), its distance from the defect in Å, C_Q in MHz in the perfect film in r²SCAN, the same here in r²SCAN, LAK and HSE06, and η here in r²SCAN", "rows": ["In 12 (5 O, was 6 O) 2.40 208 -176 -175 -183 0.15", "O 142 (In2Zn, was In3Zn) 2.50 3.04 5.02 4.59 5.29 0.30", "Ga 45 (4 O) 2.59 -10.9 -18.9 -18.9 -19.7 0.88", "O 123 (InGa2) 2.67 4.63 3.27 3.02 3.37 0.66", "O 135 (Ga3) 3.04 6.15 6.53 6.06 6.71 0.19", "O 102 (InGaZn) 3.04 5.18 5.06 4.70 5.25 0.53", "O 106 (InGaZn2) 3.04 -2.25 -3.16 -3.09 -3.32 0.60", "O 79 (In2Ga) 3.18 5.05 5.10 4.65 5.34 0.34", "Zn 70 (4 O) 3.44 21.0 23.6 24.0 24.1 0.55", "Ga 40 (4 O) 3.45 -16.2 -18.2 -18.3 -19.1 0.11", "Ga 36 (4 O) 3.54 -9.2 10.5 10.5 11.0 0.57", "Zn 65 (4 O) 3.55 16.3 -11.2 -11.5 -11.8 0.97", "O 131 (GaZn3) 3.64 0.74 0.77 0.85 0.76 0.24", "O 139 (In3Zn) 3.83 -1.92 1.24 1.21 1.23 0.56", "O 136 (InZn3) 3.95 -2.54 2.80 2.63 2.95 0.96"]}, "run_times": ["r²SCAN ground state, with core levels and field gradients, in VASP, 2 runs (167 to 168 atoms): 530 to 941 s each on 16 vCPUs (Intel Xeon).", "LAK ground state, with core levels and field gradients, in VASP (167 atoms): 1,186 s on 16 vCPUs (AMD EPYC).", "HSE06 ground state, with core levels and field gradients, in VASP (167 atoms): 3,399 s on 16 vCPUs (AMD EPYC)."]}